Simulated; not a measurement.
{"formula": "Sc6Ni5Ge", "space_group": "Cmmm", "property": "electric field gradients and quadrupole couplings", "method": {"name": "r²SCAN", "program": "our DFT code", "known_error": "In our tests on 74 crystals, 83 quadrupole couplings of various elements lay typically 10% from the measured ones, and within 25% four times in five, though small ones can be far off."}, "notes": ["The gradients are for atoms at rest. Vzz is the tensor's principal value of largest size. A coupling is the size of eQVzz/h, for the isotope's tabulated quadrupole moment Q (Stone, IAEA, INDC(NDS)-0833, 2021). A site's number counts its element's sites in the structure's order."], "caution": "Some of these results are doubtful; see the notes after them.", "structure": {"cell": {"a": 4.493, "b": 13.493, "c": 6.374}, "sites": [["Sc", "4k", 0, 0, 0.2406], ["Sc", "8n", 0, 0.3296, 0.2456], ["Ni", "2b", 0.5, 0, 0], ["Ni", "4i", 0, 0.1643, 0], ["Ni", "4j", 0, 0.167, 0.5], ["Ge", "2c", 0.5, 0, 0.5]], "relaxed_in": "r²SCAN", "starting_structure": "a guess, made by putting other elements into a known structure and scaling its cell"}, "values": {"sites": {"Sc1": {"Vzz_1e21_V_per_m2": 0.42, "asymmetry": 0.66, "Vzz_axis": "along a", "isotope": "45Sc", "quadrupole_coupling_size_MHz": 2.21, "highest_NQR_line_MHz": 0.451}, "Sc2": {"Vzz_1e21_V_per_m2": 0.36, "asymmetry": 0.58, "Vzz_axis": "along its bonds to Ge and Ni", "isotope": "45Sc", "quadrupole_coupling_size_MHz": 1.92, "highest_NQR_line_MHz": 0.397}, "Ni1": {"Vzz_1e21_V_per_m2": 1.57, "asymmetry": 0.66, "isotope": "61Ni", "quadrupole_coupling_size_MHz": 6.14, "highest_NQR_line_MHz": 3.28}, "Ni2": {"Vzz_1e21_V_per_m2": -0.78, "asymmetry": 0.59, "isotope": "61Ni", "quadrupole_coupling_size_MHz": 3.06, "highest_NQR_line_MHz": 1.62}, "Ni3": {"Vzz_1e21_V_per_m2": 0.36, "asymmetry": 0.41, "isotope": "61Ni", "quadrupole_coupling_size_MHz": 1.41, "highest_NQR_line_MHz": 0.726}, "Ge": {"Vzz_1e21_V_per_m2": -1.01, "asymmetry": 0.52, "isotope": "73Ge", "quadrupole_coupling_size_MHz": 4.77, "highest_NQR_line_MHz": 0.777}}}, "ground_state": {"method": "r²SCAN", "program": "our DFT code", "energy_above_hull_meV_per_atom": 57, "magnetic_order": "none"}, "notes_on_the_results": {"notes": ["The gradient at Ni1, Ni2 and Ni3 is less sure than the known error says. In our repeats of gradients over 0.3 × 10²¹ V/m² that passed our other checks, our DFT code's and VASP's sizes differed by over a quarter at 17 of 48 sites of Ni and 12 of 44 of Ir, against 4% of all others.", "At Ni1, Ni2, Ni3 and Ge, a coarser mesh of k-points may change the gradient by up to a quarter, or by 0.04 × 10²¹ V/m² where it is small.", "The remaining notes are on the crystal's structure and ground state.", "The crystal's relaxation began in space group P2/m with 12 atoms in the primitive cell, and ended within 0.03 Å of the higher symmetry of space group Cmmm."]}, "run_times": {"this_property": ["Our DFT code, r²SCAN single point with electric field gradients, 2 runs (12 atoms): 15 s (480 k-points) and 27 s (960 k-points) on 16 vCPUs (AMD EPYC)."]}}